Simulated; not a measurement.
{"formula": "K3ReF8", "space_group": "P6_3mc", "property": "refractive index and optical absorption", "method": {"name": "r²SCAN by independent particles, moved to HSE06's gap, without excitons, local fields, phonons or spin–orbit coupling", "program": "dft", "known_error": "We have no test on magnets, and in our tests on 54 other crystals with direct gaps over 1.2 eV, it missed the refractive index measured below the gap by 3% on average."}, "notes": ["In a magnet one shift for all transitions is crude, and those within an ion's own shell, which colour many such crystals, are missing. If p, d or f levels of Re form a band edge, spin–orbit coupling mixes them, which can brighten a weak or forbidden transition, though not one that parity forbids.", "Spin–orbit coupling, which is left out, may change the gap and this spectrum.", "The onsets share the error of HSE06's gap. In our one test on a magnet of a 4d or 5d metal HSE06's gap was about 2 eV wider than the measured one, and in 44 magnetic insulators of 3d metals it missed by 0.7 eV on average.", "The remaining notes are on the crystal's structure and ground state.", "With spin–orbit coupling a gap in r²SCAN is usually too narrow, so it needn't be nearer the real one than the gap without.", "The magnetic orders were compared without spin–orbit coupling, which is strong on Re, and can change which is lowest.", "r²SCAN can choose the wrong magnetic order, or give one to a crystal that really has none."], "caution": "The crystal's structure or ground state is in some doubt; see the notes after the results.", "values": {"refractive_index_at_long_wavelengths": 1.52, "electronic_permittivity": 2.3, "refractive_index_at_589_nm": 1.53, "birefringence_at_long_wavelengths": 0.001, "birefringence_at_589_nm": 0.0, "abbe_number": 60, "onset_of_direct_absorption_at_1_per_μm_eV": 3.72, "onset_above_band_gap_eV": 0.0, "onset_of_direct_absorption_at_10_per_μm_eV": 7.14, "direct_absorption_at_589_nm_per_μm": 0, "efficiency_of_an_ideal_solar_cell_0.5_μm_thick_by_direct_absorption_percent": 0.2}, "structure": {"cell": {"a": 7.921, "c": 6.797}, "sites": [["K", "6c", 0.1539, 0.8461, 0], ["Re", "2b", "1/3", "2/3", 0.4394], ["F", "2a", 0, 0, 0.2574], ["F", "2b", "1/3", "2/3", 0.1505], ["F", "6c", 0.2224, 0.7776, 0.6147], ["F", "6c", 0.4696, 0.5304, 0.3555]], "relaxed_in": "r²SCAN", "starting_structure": "a calculated one from the Alexandria database"}, "ground_state": {"method": "r²SCAN", "program": "dft", "energy_above_hull_meV_per_atom": 13, "magnetic_order": "antiferromagnetic", "kind_of_order_is_decided_in_this_method": false}, "notes_on_the_results": {"notes": ["Every transition is moved up by 1.44 eV, which makes the least direct gap 3.72 eV, as in HSE06. That is also its band gap.", "The transition across r²SCAN's least direct gap, at L, is forbidden or nearly so: its Kane energy 2|p|²/m is under 0.01 eV. No transition at that point up to 3.0 eV higher has a mean Kane energy of 1 eV.", "Up to 11 eV, the mean ε₂, smoothed by 0.1 eV, has peaks of 2.1 at 8.3 eV, 1.0 at 8.8 eV, 1.8 at 9.3 eV and 2.3 at 10.0 eV.", "The remaining notes are on the crystal's structure and ground state.", "The magnetic order is undecided, since the lowest states are too close to rank with confidence.", "The gap depends on the order: in r²SCAN and on the same k-points, another state, with a net moment of 2.0 μB per formula unit, has a gap that is 0.13 eV narrower.", "Without a U, the gap in r²SCAN of a compound with moments on an open d shell can be several times too narrow."]}, "run_times": {"this_property": ["HSE06 single point with band energies (24 atoms, 3×3×3 k-mesh, bands at 4 k-points, spin-polarised): 2.2 min on 16 vCPUs (Intel Xeon).", "r²SCAN single point with independent-particle optics (24 atoms, 150 k-points, 185 bands, k·p interpolation between the k-points, spin-polarised): 2.2 min on 16 vCPUs (Intel Xeon).", "r²SCAN single point with independent-particle optics (24 atoms, 150 k-points, 1 k-point for the optics, 46 empty bands, spin-polarised): 76 s on 16 vCPUs (Intel Xeon).", "Together these used 90 vCPU-minutes."]}}